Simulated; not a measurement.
{"formula": "BaPu2Cl8", "space_group": "Cm", "property": "relaxed structure and formation energy", "method": {"name": "r²SCAN+U (U = 1 eV on Pu)", "program": "dft", "known_error": "On 18 oxides and halides of Np and Pu in our tests, each left out of the fit of its elements' energies, it missed measured formation enthalpies by 0.04 eV per atom on average, but, partly against estimated enthalpies, it put some halides 0.05 to 0.27 too low."}, "notes": ["A learned potential took the relaxation's first steps, and DFT finished it. No distortion of lower symmetry was looked for, except any that an order of spins or orbitals brings, so the crystal may be unstable against one.", "The values with spin–orbit coupling rest on a further run, with no atom moved and the spins started along c. All the others leave it out.", "The hull is built from a list of measured and predicted phases of these elements, in the same method. Most of those were relaxed by a learned potential and then loosely by DFT, which in a few left the potential's cell as it was.", "The energies of the metals with a U, and of O₂, F₂ and Cl₂, each have a shift that is fitted to measured formation enthalpies.", "The density takes Pu's mass number as 244.", "A label such as Cl1 counts that element's sites, in the structure's order.", "The formation energy is relative to bcc Ba, Pu's fitted energy and Cl₂'s fitted energy.", "Our list of phases has no other structure of this formula, so none was compared.", "The moments on plutonium are the spins alone, without the orbital moment, which opposes the spin and is usually as large or larger. The real moments on plutonium, and their order, may be quite different, or they may vanish. With five 5f electrons plutonium's real moment is about 1 μB at most, and with six it is zero, so a larger spin here doesn't mean a larger real moment.", "Plutonium has no stable isotope, so this crystal is radioactive.", "The formation energy isn't corrected for spin–orbit coupling.", "In our tests on NpO₂ and PuO₂, the gap in r²SCAN+U was 0.9 to 1.4 eV too narrow (against the measured gaps in McCleskey et al., J. Appl. Phys. 113, 013515, 2013).", "With spin–orbit coupling a gap in r²SCAN+U is usually too narrow, so it needn't be nearer the real one than the gap without.", "r²SCAN+U can choose the wrong magnetic order, or give one to a crystal that really has none."], "caution": "Some of these results are doubtful; see the notes after them.", "structure": {"cell": {"a": 8.649, "b": 12.674, "c": 5.429, "beta": 102.84}, "sites": [["Ba", "2a", 0, 0, 0], ["Pu", "4b", 0.0028, 0.3202, 0.5519], ["Cl", "2a", 0.3806, 0, 0.2609], ["Cl", "2a", 0.6176, 0, 0.8532], ["Cl", "4b", 0.0043, 0.2492, 0.0581], ["Cl", "4b", 0.1936, 0.1347, 0.6409], ["Cl", "4b", 0.3104, 0.3675, 0.4742]], "relaxed_in": "r²SCAN+U (U = 1 eV on Pu)", "before_relaxation": {"source": "a calculated one from the Alexandria database", "space_group": "C2/m", "cell": {"a": 8.655, "b": 12.709, "c": 5.426, "beta": 101.93}, "sites": [["Ba", "2a", 0, 0, 0], ["Pu", "4h", 0, 0.321, 0.5], ["Cl", "4g", 0, 0.2516, 0], ["Cl", "4i", 0.3842, 0, 0.2091], ["Cl", "8j", 0.1903, 0.1347, 0.5811]]}}, "values": {"formation_energy_eV_per_atom": -2.575, "energy_above_hull_meV_per_atom": 16, "band_gap_eV": 1.7, "gap_is_direct": false, "least_direct_gap_eV": 1.71, "density_g_per_cm3": 5.2, "volume_Å3_per_atom": 26.37, "magnetic_order": "ferromagnetic", "kind_of_order_is_decided_in_this_method": false, "net_moment_μB_per_formula_unit": 10.0, "band_gap_with_spin_orbit_eV": 1.59, "dimensions_of_bonding": 3, "is_polar": true, "nearest_neighbours_Å": {"Pu–Cl": 2.83, "Ba–Cl": 3.17}, "neighbours": {"Ba": "12 Cl at 3.17 to 3.90 Å [BaCl₁₂ cuboctahedron]", "Pu": "8 Cl at 2.83 to 2.89 Å [PuCl₈ square antiprism]", "Cl1 and Cl2": "2 Pu at 2.84 to 2.85 Å (106 to 107° apart) and 1 Ba at 3.22 to 3.28 Å", "Cl3": "2 Pu at 2.83 and 2.89 Å and 1 Ba at 3.17 Å", "Cl4": "2 Pu at 2.85 and 2.88 Å (109° apart) and 2 Ba at 3.31 and 3.90 Å", "Cl5": "2 Pu at 2.85 and 2.88 Å (109° apart) and 2 Ba at 3.40 and 3.74 Å"}, "lowest_mixture_of_other_formulas": [{"formula": "PuCl3", "space_group": "P6_3/m", "share_of_atoms": 0.727, "formation_energy_eV_per_atom": -2.461, "structure_is_from": "the Materials Project"}, {"formula": "BaCl2", "space_group": "Fm-3m", "share_of_atoms": 0.273, "formation_energy_eV_per_atom": -2.935, "structure_is_from": "the Materials Project"}], "energy_above_that_mixture_meV_per_atom": 16}, "notes_on_the_results": {"notes": ["The crystal's relaxation began in space group C2/m with 11 atoms in the primitive cell, and didn't keep that symmetry.", "Through its 12 Cl, Ba shares faces with 2 Ba and 4 Pu, edges with 4 Pu, and corners with 4 Pu. Through its 8 Cl, Pu shares faces with 2 Ba, edges with 2 Ba and 3 Pu, and corners with 2 Ba and 2 Pu.", "The BaCl₂ in the mixture lies 4 meV per atom below its usual form, which is in space group Pnma (COD 1528836).", "The magnetic order is undecided, since the lowest states are too close to rank with confidence.", "The gap depends on the order: in r²SCAN+U and on the same k-points, another state, with opposed spins and no net moment, has a gap that is 0.06 eV wider.", "Occupations of the f shells' natural orbitals, out of 1 for each spin, with U = 1 eV on Pu: Pu, majority 0.99 × 5, 0.07, 0.04 and minority 0.05, 0.02 × 4, 0.01 × 2. These 5f orbitals are found without spin–orbit coupling, which would mix them, so the real states are combinations of them.", "The electrons with a U may settle in several states, and this is the lowest that a search found in this cell. The orbitals with a U have less symmetry than the starting structure, and the atoms were free to follow. An order of f orbitals can distort a crystal far more here than it really does.", "The band gap is indirect, from a point near k = (0, 0.53, 0) to the zone-boundary point k = (0.5, 0.5, 0). Both edges of the gap belong to the majority spin. The least direct gap within one spin lies at a point near k = (0, 0.56, 0). Here k is in the reciprocal axes of the conventional cell."]}, "run_times": {"relaxation_and_ground_state": ["The learned potential PET-OMat, first guess at the structure, which DFT may not use (11 atoms): 16 s on 4 vCPUs (Intel Xeon).", "r²SCAN+U single point, 17 runs (spin-polarised): from 42 s (11 atoms, 24 k-points, light settings) to 4.5 min (11 atoms, 36 k-points) on 4 vCPUs (Intel Xeon), summing to 24 min.", "r²SCAN+U single point, 9 runs (spin-polarised): from 12 s (22 atoms, 24 k-points, light settings) to 7.3 min (44 atoms, 48 k-points) on 16 vCPUs, summing to 19 min.", "r²SCAN+U search for the lowest filling of the orbitals, 3 runs (11 atoms, 12 k-points, spin-polarised, light settings): 55 s to 3.6 min each on 4 vCPUs (Intel Xeon), summing to 7.8 min.", "r²SCAN+U relaxation, 3 runs (11 atoms, 36 k-points, spin-polarised): from 2.4 min (5 steps) to 8.3 min (17 steps) on 16 vCPUs (Intel Xeon), summing to 14 min.", "r²SCAN+U single point with band energies, 2 runs (11 atoms, 192 k-points, spin-polarised): 79 s (bands at 32 k-points) and 2.6 min (bands at 92 k-points) on 16 vCPUs (Intel Xeon).", "r²SCAN+U single point with band energies (11 atoms, 24 k-points, bands at 15 k-points, spin-polarised): 1.9 min on 4 vCPUs (Intel Xeon).", "r²SCAN+U+SOC single point with band energies, 2 runs (11 atoms, 24 k-points): 66 s (bands at 15 k-points) and 11 min (with a search for the band edges over many further k-points) on 16 vCPUs.", "Together these used 15 vCPU-hours."]}}